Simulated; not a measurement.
{"formula": "NaTl2GdF6", "space_group": "I4/m", "property": "magnetocrystalline anisotropy and orbital moments", "method": {"name": "r²SCAN with spin–orbit coupling, in the projected form, by second variation, and then self-consistently", "program": "dft", "known_error": "On insulators of Gd and Eu in our tests, the results that passed our checks missed the measured anisotropy by up to 0.4 meV for each such atom. r²SCAN has no unique form for spins that can tilt. On 60 random magnets with small cells, in the DFT code but with older PAW data and coarser k-meshes, the spin–orbit part in its multicollinear form, which we trust less, differed from the projected form's by a median of 21%, and had the other sign for 6."}, "notes": ["These values belong to the calculated collinear order, which may well not be the real one, and another order would have others.", "A half-filled f shell has next to no orbital moment, so its own anisotropy is small. In our tests on gadolinium and on compounds of it and of europium, the results that passed our checks missed the measured anisotropy by up to 0.4 meV for each such atom in insulators, in r²SCAN, and by up to 1.8 in metals, in PBEsol.", "The anisotropy is for 0 K, and includes the dipolar energy. We haven't tested the orbital moments against measurements.", "The remaining notes are on the crystal's structure and ground state.", "Without spin–orbit coupling, the gap in r²SCAN of a halide of Tl or Pb is typically about 10% too narrow.", "With spin–orbit coupling a gap in r²SCAN is usually too narrow, so it needn't be nearer the real one than the gap without.", "r²SCAN can choose the wrong magnetic order, or give one to a crystal that really has none."], "caution": "Some of these results are doubtful; see the notes after them.", "values": {"anisotropy_constant_MJ_per_m3": -0.011, "anisotropy_energy_meV_per_magnetic_atom": -0.011, "easy_plane_at_right_angles_to": "c", "direction_is_clear_of_the_known_error": false, "spin_magnetisation_T": 0.47, "orbital_moments_μB": {"spins along c": {"Gd": 0.016}, "spins along [110]": {"Gd": 0.016}}}, "structure": {"cell": {"a": 6.219, "c": 9.008}, "sites": [["Na", "2a", 0, 0, 0], ["Tl", "4d", 0, 0.5, 0.25], ["Gd", "2b", 0, 0, 0.5], ["F", "4e", 0, 0, 0.254], ["F", "8h", 0.2013, 0.3059, 0]], "relaxed_in": "r²SCAN", "starting_structure": "a calculated one, made by putting other elements into a structure from the Materials Project or the Crystallography Open Database and relaxing it with the learned potential PET-OMat"}, "ground_state": {"method": "r²SCAN", "program": "dft", "energy_above_hull_meV_per_atom": 58, "magnetic_order": "ferromagnetic", "kind_of_order_is_decided_in_this_method": false}, "notes_on_the_results": {"notes": ["Spin–orbit coupling is added to the collinear state by second variation, and then self-consistently. In r²SCAN the spin moments within atomic spheres are Gd 6.83 μB. Without spin–orbit coupling, and on a rough k-mesh, the gap is about 4.6 eV. With the coupling, the narrowest in the self-consistent runs is 4.41 eV.", "The spins come out lying in the plane at right angles to c. Along c they cost 0.0115 meV per magnetic atom more, so K = −0.0106 MJ/m³. Within the plane, [110] is easier than a by 0.0028 meV per magnetic atom. K is less than semilocal functionals can miss by for half-filled f shells, so which direction is easier isn't settled.", "In meV per magnetic atom, the energy along [110] less that along c is made of −0.0112 from spin–orbit coupling in second variation, +0.0000 from making it self-consistent and −0.0003 from the dipolar fields between the atoms (without a sample's shape). Half the change in each element's spin–orbit energy is Na +0.0000, Tl −0.0012, Gd −0.0098, F +0.0001. That splits what two elements cause together equally between them, and would add up to the first part if second order were exact.", "Orbital moments are means over a site's atoms, projected on orthogonalised (Löwdin) atomic orbitals, in second variation, and positive where parallel to the atom's spin.", "The anisotropy field 2|K|/M would be 0.057 T, but no field, magnetic hardness or energy product is given as a value, since K's sign isn't settled.", "The dipolar part is summed over the spin density of the run without spin–orbit coupling. It leaves out each atom's field on itself, taking an atom to be all the points that lie nearest to it. With touching spheres as the atoms, it would be −0.0002 meV per magnetic atom, in place of −0.0003.", "In its projected form, r²SCAN sees the spin density only along the direction that is being tested, so a tilt of the spins away from that direction has no exchange field.", "The finest k-mesh has 512 points, with a smearing of 0.05 eV. The directions are compared by their free energies at that smearing. The PAW data and the cutoff, of 627 eV, are the defaults of the DFT code.", "The remaining notes are on the crystal's structure and ground state.", "The magnetic order is undecided, since the lowest states are too close to rank with confidence."]}, "run_times": {"this_property": ["r²SCAN single point (10 atoms, 4×4×4 k-mesh, spin-polarised): 10 s on 8 vCPUs (Intel Xeon).", "NumPy and SciPy, dipolar sum over the spin density: 6 s on 8 vCPUs (Intel Xeon).", "r²SCAN single point with force-theorem magnetic anisotropy, continued from the converged state (10 atoms, 4×4×4 k-mesh, 8×8×8 k-mesh for the non-self-consistent bands, spin-polarised): 78 s on 8 vCPUs (Intel Xeon).", "r²SCAN+SOC single point, 2 runs (10 atoms, 8×8×8 k-mesh, non-collinear): 75 s to 2.2 min each on 8 vCPUs (Intel Xeon).", "Together these used 40 vCPU-minutes."]}}